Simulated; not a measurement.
{"formula": "HfCrCo", "space_group": "Imma", "property": "electric field gradients and quadrupole couplings", "method": {"name": "r²SCAN", "program": "dft", "known_error": "In our tests on 74 crystals, none a known magnet or with a U, 83 quadrupole couplings lay typically 10% from the measured ones, but small ones can be far off, and in four salts with nearly degenerate d orbitals Fe's Mössbauer splittings were mostly 1.6 to 3 times too large."}, "notes": ["The gradients are for atoms at rest. Vzz is the tensor's principal value of largest size. A coupling is the size of eQVzz/h, for the isotope's tabulated quadrupole moment Q (Stone, IAEA, INDC(NDS)-0833, 2021).", "Spin–orbit coupling is left out, which can move the gradients at and beside Hf. In our tests it moved some heavy elements' by next to nothing, and Bi's in Bi₂Se₃ by over half.", "The gradients are those of the magnetic state, whose order, uneven filling of the orbitals or slight distortion can give a site a gradient or an asymmetry that the structure's symmetry forbids. Where it makes a site's atoms differ, the largest is given. An NQR line leaves out the hyperfine field of that order, which would split it.", "The remaining notes are on the crystal's structure and ground state.", "r²SCAN puts the magnetic metals Cr, Fe and Co too low in energy beside many of their compounds, so one that has been made can seem unstable, most of all where that element is among its competing phases.", "r²SCAN can give a metal moments that are too large, or that the real one lacks, and can choose the wrong order."], "caution": "Some of these results are doubtful; see the notes after them.", "values": {"sites": {"Hf": {"Vzz_1e21_V_per_m2": -6.71, "asymmetry": 0.44, "isotope": "177Hf", "quadrupole_coupling_size_MHz": 547, "highest_NQR_line_MHz": 115}, "Cr": {"Vzz_1e21_V_per_m2": 3.27, "asymmetry": 0.9, "isotope": "53Cr", "quadrupole_coupling_size_MHz": 11.9, "highest_NQR_line_MHz": 6.69}, "Co": {"Vzz_1e21_V_per_m2": 2.22, "asymmetry": 0.38, "Vzz_axis": "at 76° to its shortest bond (to Cr)", "isotope": "59Co", "quadrupole_coupling_size_MHz": 22.6, "highest_NQR_line_MHz": 4.77}}}, "structure": {"cell": {"a": 4.747, "b": 5.088, "c": 7.168}, "sites": [["Hf", "4e", 0, 0.25, 0.6226], ["Cr", "4c", 0.25, 0.25, 0.25], ["Co", "4a", 0, 0, 0]], "relaxed_in": "r²SCAN", "starting_structure": "a calculated one from the Alexandria database"}, "ground_state": {"method": "r²SCAN", "program": "dft", "energy_above_hull_meV_per_atom": 169, "magnetic_order": "antiferromagnetic"}, "notes_on_the_results": {"notes": ["By Löwdin's projections, Co's d orbitals hold 7.87 electrons, and dxy + dx²−y² − (dxz + dyz)/2 − dz² is +0.06, with z along the axis of Vzz. These counts move charge from anions to cations, so they compare only between sites with like neighbours, and to about 0.03 electron. A positive imbalance makes Vzz more positive, but uneven p orbitals, which aren't counted, often outweigh it.", "At Hf and Cr, a coarser mesh of k-points may change the gradient by up to a quarter, or by 0.04 × 10²¹ V/m² where it is small.", "Where the asymmetry is near 1, Vzz's sign and axis say little."]}, "run_times": {"this_property": ["r²SCAN single point with electric field gradients, 2 runs (6 atoms, spin-polarised): 2.4 min (2,160 k-points) and 3.8 min (17×17×17 k-mesh) on 16 vCPUs (Intel Xeon).", "r²SCAN single point (6 atoms, 1,056 k-points, spin-polarised): 54 s on 16 vCPUs (AMD EPYC).", "Together these used 1.9 vCPU-hours."]}}